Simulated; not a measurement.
{"material": "amorphous Si₆₂B₃₈ oxide", "family": "silicate glasses and oxynitrides", "design": {"base": "Si", "second": "B", "second_percent": 38, "third": null, "third_percent": 0, "fourth": null, "fourth_percent": 0, "nitrogen": 0}, "nominal_atomic_percent": {"B": 13.52, "O": 64.41, "Si": 22.06}, "method": "One cell of this glass, which learned potentials quenched from the melt and DFT then relaxed. One cell's values scatter about the glass's. Springs kept the hot anions from pairing. So fast a quench leaves more disorder than a real glass has, and the composition may really crystallise or unmix. VASP then calculated the cells in r²SCAN+rVV10 at one k-point, without spin. A cell counts as relaxed if no force is over 0.15 eV/Å. A learned potential proposes how the ions follow a strain or a field, and directions in which it slides are pinned. That can leave one cell's modulus a fifth too high. The moduli are Voigt's averages, an upper bound. Neighbours are counted within 1.32 times the cation's usual distance to its three nearest anions, and their means are over the cations. The mean bond length averages each kind of bond's median. The formation energy is from the elements' crystals and molecules, whose runs had their own cutoff and k-meshes, with no correction. The electrons' responses are plain r²SCAN's. The spectrum is of independent electrons on a finer mesh, with the empty bands raised by HSE06's shift. Tauc's line is fitted where α is 30,000 to 200,000 per cm, and no gap is given where it ends well below the cells' lowest transitions. The index is at 633 nm, from ε∞ in a finite field, with that spectrum's dispersion.", "check_against_measurements": {"summary": "Against measurements on dense films and bulk glasses of oxides and oxynitrides, this method's mean error, and its root-mean-square error in a change, were: density 1% low and 5% (45 cases); Young's modulus 18% low and 21% (29 cases); index 1% high and 3% (34 cases); dielectric constant κ 3% low and 37% (76 cases); Tauc gap 13% low and 23% (31 cases, and 1 with no value). Over amorphous materials of all sorts, they were 1% high and 2% for 50 bond lengths, and 1% high and 13% for 53 coordination numbers. No formation energy or thermal conductivity was compared.", "properties": {"density": {"bar": "met", "least_change_taken_as_resolved": "12%"}, "Young's modulus": {"bar": "missed, with an error in a change of 21% (23% among films), against a bar of 11% and 64% for predicting no change", "least_change_taken_as_resolved": "26%"}, "refractive index": {"bar": "missed, with an error in a change of 4.1% among films, against a bar of 3.5% and 19% for predicting no change", "least_change_taken_as_resolved": "7%"}, "dielectric constant κ": {"bar": "missed, with an error in a change of 37% (45% among films), against a bar of 15% and 90% for predicting no change", "least_change_taken_as_resolved": "45%"}, "Tauc gap": {"bar": "missed, with an error in a change of 23%, against a bar of 9% and 39% for predicting no change", "least_change_taken_as_resolved": "26%"}, "mean bond length": {"bar": "missed, with an error in a change of 2.7% among films, against a bar of 2% and 22% for predicting no change", "least_change_taken_as_resolved": "4%"}, "mean coordination number": {"bar": "missed, with an error in a change of 13% (15% among films), against a bar of 10% and 69% for predicting no change", "least_change_taken_as_resolved": "17%"}}}, "atoms_in_the_cell": {"B": 14, "O": 67, "Si": 23}, "density_g_per_cm3": 2.059, "youngs_modulus_gpa": 47.452, "mean_coordination": 3.622, "mean_bond_length_angstrom": 1.539, "formation_energy_ev_per_atom": -2.829, "bulk_modulus_gpa": 28.313, "shear_modulus_gpa": 19.437, "failures": [], "structure_from_the_learned_potential": {"cubic_cell_side_angstrom": 11.488, "positions_angstrom": {"B": [[3.597, 5.512, 8.553], [2.484, 7.606, 7.937], [0.371, 3.82, 6.177], [6.711, 3.297, 7.295], [10.308, 5.654, 5.231], [5.845, 11.178, 8.938], [5.003, 0.136, 2.018], [8.352, 7.149, 5.123], [5.98, 8.444, 0.641], [2.748, 10.76, 6.37], [2.676, 10.593, 1.917], [1.221, 9.298, 10.631], [5.54, 4.785, 5.831], [10.849, 1.189, 10.205]], "O": [[8.996, 5.966, 5.399], [2.868, 6.318, 7.719], [4.316, 6.009, 9.579], [0.809, 2.672, 5.554], [2.13, 1.943, 7.705], [0.452, 4.764, 2.873], [10.656, 2.504, 9.83], [11.093, 6.534, 4.527], [8.791, 11.448, 7.332], [6.449, 9.398, 11.294], [4.524, 4.943, 4.953], [4.501, 4.959, 0.516], [11.288, 0.8, 6.965], [0.946, 4.231, 7.353], [6.034, 6.144, 3.147], [1.287, 8.03, 7.41], [10.731, 9.781, 7.439], [11.374, 3.831, 0.477], [2.958, 9.235, 1.835], [2.076, 0.249, 5.681], [10.474, 0.172, 9.374], [3.506, 4.164, 8.298], [7.978, 6.793, 1.363], [0.345, 9.073, 9.638], [10.772, 4.474, 5.696], [5.955, 9.726, 4.589], [11.463, 0.868, 11.394], [2.564, 10.719, 7.734], [3.445, 5.779, 2.862], [10.432, 7.301, 8.369], [5.918, 3.539, 6.207], [5.858, 0.363, 3.054], [2.336, 10.088, 10.4], [0.568, 2.065, 2.226], [6.753, 0.062, 9.901], [2.504, 6.658, 0.698], [6.648, 5.409, 10.61], [8.86, 5.37, 9.187], [4.662, 10.621, 9.337], [7.425, 2.152, 7.362], [8.127, 11.265, 0.682], [7.211, 0.439, 5.295], [6.251, 8.523, 2.003], [6.128, 11.366, 7.618], [0.951, 8.682, 0.324], [8.149, 10.542, 3.241], [7.876, 7.867, 6.186], [5.402, 8.382, 6.798], [1.21, 7.486, 2.761], [5.252, 7.424, 0.123], [5.46, 0.154, 0.728], [6.21, 5.906, 6.23], [3.532, 9.881, 5.687], [6.738, 4.182, 8.321], [9.705, 7.229, 10.91], [8.092, 7.584, 3.853], [1.407, 11.073, 1.75], [2.334, 3.931, 1.361], [6.863, 6.909, 8.502], [10.341, 11.459, 2.094], [1.563, 3.465, 9.83], [3.674, 11.454, 2.251], [4.327, 7.642, 4.529], [9.396, 9.047, 1.39], [3.281, 8.407, 8.692], [11.255, 5.271, 9.866], [10.468, 6.642, 1.87]], "Si": [[9.416, 7.469, 0.989], [10.316, 11.313, 7.793], [0.063, 3.769, 10.371], [7.397, 0.611, 6.885], [3.175, 5.307, 1.353], [6.718, 10.993, 11.427], [1.942, 8.02, 1.422], [6.58, 7.293, 6.971], [7.081, 7.255, 2.631], [1.216, 1.383, 6.468], [6.807, 10.994, 4.042], [7.273, 5.452, 9.129], [4.586, 6.174, 3.898], [4.801, 8.937, 5.387], [9.011, 10.56, 1.862], [3.223, 9.99, 9.029], [2.051, 3.447, 8.282], [0.08, 6.349, 3.0], [0.207, 0.641, 1.5], [5.177, 5.961, 10.945], [10.072, 6.33, 9.612], [11.441, 8.548, 8.176], [0.801, 3.612, 1.784]]}}, "structure_relaxed_by_dft": {"cubic_cell_side_angstrom": 11.466, "positions_angstrom": {"B": [[3.62, 5.498, 8.523], [2.495, 7.579, 7.893], [0.385, 3.85, 6.191], [6.68, 3.292, 7.285], [10.277, 5.688, 5.249], [5.835, 11.138, 8.91], [5.025, 0.117, 2.018], [8.319, 7.169, 5.156], [5.973, 8.42, 0.647], [2.739, 10.762, 6.34], [2.696, 10.552, 1.907], [1.205, 9.278, 10.594], [5.51, 4.796, 5.819], [10.864, 1.175, 10.181]], "O": [[8.978, 6.01, 5.486], [2.927, 6.305, 7.655], [4.308, 6.001, 9.568], [0.817, 2.704, 5.551], [2.101, 1.935, 7.717], [0.427, 4.748, 2.892], [10.666, 2.492, 9.793], [11.013, 6.566, 4.487], [8.768, 11.419, 7.362], [6.475, 9.343, 11.26], [4.481, 4.956, 4.951], [4.479, 4.934, 0.517], [11.251, 0.805, 6.931], [0.963, 4.239, 7.378], [6.006, 6.139, 3.153], [1.291, 7.979, 7.355], [10.725, 9.755, 7.397], [11.332, 3.812, 0.489], [2.964, 9.188, 1.801], [2.071, 0.284, 5.662], [10.506, 0.148, 9.353], [3.525, 4.144, 8.285], [7.951, 6.781, 1.371], [0.357, 9.008, 9.587], [10.782, 4.532, 5.719], [5.966, 9.705, 4.598], [0.002, 0.872, 11.378], [2.549, 10.693, 7.704], [3.416, 5.797, 2.841], [10.405, 7.268, 8.313], [5.9, 3.548, 6.187], [5.881, 0.362, 3.053], [2.308, 10.09, 10.371], [0.559, 2.049, 2.244], [6.756, 0.035, 9.866], [2.465, 6.628, 0.664], [6.641, 5.398, 10.605], [8.835, 5.341, 9.136], [4.653, 10.583, 9.311], [7.399, 2.149, 7.353], [8.143, 11.221, 0.667], [7.241, 0.437, 5.286], [6.238, 8.522, 2.012], [6.108, 11.336, 7.587], [0.922, 8.67, 0.316], [8.151, 10.496, 3.232], [7.818, 7.91, 6.195], [5.344, 8.38, 6.806], [1.19, 7.473, 2.743], [5.226, 7.4, 0.155], [5.479, 0.112, 0.726], [6.184, 5.921, 6.212], [3.522, 9.894, 5.648], [6.682, 4.172, 8.319], [9.643, 7.217, 10.852], [8.07, 7.557, 3.87], [1.434, 11.046, 1.735], [2.304, 3.921, 1.368], [6.829, 6.897, 8.501], [10.347, 11.41, 2.096], [1.584, 3.484, 9.847], [3.702, 11.391, 2.262], [4.299, 7.651, 4.515], [9.392, 9.009, 1.384], [3.247, 8.386, 8.688], [11.226, 5.269, 9.861], [10.455, 6.595, 1.813]], "Si": [[9.388, 7.439, 0.964], [10.307, 11.28, 7.775], [0.067, 3.766, 10.362], [7.389, 0.607, 6.879], [3.149, 5.292, 1.342], [6.732, 10.943, 11.393], [1.922, 7.996, 1.398], [6.535, 7.303, 6.976], [7.062, 7.249, 2.645], [1.201, 1.403, 6.455], [6.821, 10.968, 4.04], [7.247, 5.434, 9.116], [4.551, 6.181, 3.888], [4.783, 8.94, 5.375], [9.016, 10.521, 1.856], [3.205, 9.973, 9.006], [2.063, 3.442, 8.296], [0.059, 6.337, 2.981], [0.228, 0.625, 1.5], [5.165, 5.945, 10.935], [10.039, 6.312, 9.566], [11.425, 8.507, 8.121], [0.776, 3.595, 1.802]]}}, "run_times": ["melt and quench on the learned potential PET-MAD-S 1.6 (with VASP's single points, to correct its pressure), 6 runs (101 to 104 atoms): 5,650 to 7,443 s each on 4 vCPUs (AMD EPYC).", "r²SCAN+rVV10 relaxation in VASP, 6 runs (101 to 104 atoms): 232 to 429 s each on 16 vCPUs (AMD EPYC, Intel Xeon).", "r²SCAN response to a field in VASP, 4 runs (101 to 104 atoms): 1,129 to 1,449 s each on 16 vCPUs (AMD EPYC).", "r²SCAN response to a field in VASP (again, by damped steps, as the Born charges had missed their sum rule), 4 runs (101 to 104 atoms): 959 to 2,070 s each on 16 vCPUs (AMD EPYC, Intel Xeon).", "r²SCAN+rVV10 force constants in VASP, 4 runs (101 to 104 atoms): 422 to 773 s each on 16 vCPUs (AMD EPYC, Intel Xeon).", "r²SCAN+rVV10 elastic constants in VASP, 6 runs (101 to 104 atoms): 752 to 1,193 s each on 16 vCPUs (AMD EPYC).", "HSE06 levels in VASP, 4 runs (101 to 104 atoms): 120 to 221 s each on 16 vCPUs (AMD EPYC, Intel Xeon).", "r²SCAN optical spectrum in VASP, 4 runs (101 to 104 atoms): 351 to 750 s each on 16 vCPUs (AMD EPYC, Intel Xeon)."]}